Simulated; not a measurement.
{"formula": "K2Hg3Ge2S8", "space_group": "C2", "property": "refractive index and optical absorption", "method": {"name": "r²SCAN+rVV10 by independent particles, moved to HSE06's gap, without excitons, local fields, phonons or spin–orbit coupling", "program": "dft", "known_error": "In our tests on 54 crystals with direct gaps over 1.2 eV, it missed the refractive index measured below the gap by 3% on average, while Abbe numbers were about a quarter too high, and absorption near the edge was often only half the measured."}, "notes": ["If p, d or f levels of Hg form a band edge, spin–orbit coupling mixes them, which can brighten a weak or forbidden transition, though not one that parity forbids, and can shrink the spread between polarisations.", "The onsets share the error of HSE06's gap. In our tests on 150 semiconductors to which it gave 1 to 4 eV, HSE06 missed the measured gap by 0.3 eV on average, and was up to about 1 eV too narrow in ionic ones.", "Coordinates of k are in the reciprocal axes of the conventional cell.", "The remaining notes are on the crystal's structure and ground state.", "The gap in r²SCAN+rVV10 is typically 20 to 30% too narrow, by our tests."], "caution": "Some of these results are doubtful; see the notes after them.", "structure": {"cell": {"a": 9.722, "b": 8.187, "c": 9.668, "beta": 93.86}, "sites": [["K", "4c", 0.2244, 0, 0.737], ["Hg", "2a", 0, 0.324, 0], ["Hg", "2a", 0, 0.8099, 0], ["Hg", "2b", 0, 0.6384, 0.5], ["Ge", "4c", 0.235, 0.4973, 0.7664], ["S", "4c", 0.0411, 0.3506, 0.7548], ["S", "4c", 0.0761, 0.8428, 0.2424], ["S", "4c", 0.2374, 0.6429, 0.5698], ["S", "4c", 0.2503, 0.1453, 0.0466]], "relaxed_in": "r²SCAN+rVV10", "starting_structure": "a measured one from the Crystallography Open Database"}, "values": {"refractive_index_at_long_wavelengths": 2.29, "electronic_permittivity": 5.26, "refractive_index_at_589_nm": 2.42, "refractive_index_at_589_nm_by_polarisation": {"along b": 2.24, "at 40° from a": 2.46, "at 44° from c": 2.54}, "birefringence_at_long_wavelengths": 0.269, "birefringence_at_589_nm": 0.305, "abbe_number": null, "onset_of_direct_absorption_at_1_per_μm_eV": 3.24, "onset_above_band_gap_eV": 0.91, "onset_of_direct_absorption_at_10_per_μm_eV": 3.63, "direct_absorption_at_589_nm_per_μm": 0, "efficiency_of_an_ideal_solar_cell_0.5_μm_thick_by_direct_absorption_percent": 1.9}, "measured": ["The measured optical gap is 2.7 eV, at an unstated temperature, taken here to be of the form with space group C2 (Kanatzidis and co-authors).", "A measured optical gap includes the effect of vibrations, which usually narrow it, by as much as 1 eV in the widest gaps. The exciton's binding lowers it too, and only some calculations include that. It can lie above a calculated one where the gap is indirect or forbidden, or where it is read from a Tauc plot, which depends on the kind of transition that is assumed."], "ground_state": {"method": "r²SCAN+rVV10", "program": "dft", "energy_above_hull_meV_per_atom": 0, "magnetic_order": "none"}, "notes_on_the_results": {"notes": ["Every transition is moved up by 0.70 eV, which makes the least direct gap 2.99 eV, as in HSE06. The band gap in HSE06 is 2.33 eV, and without phonons nothing is absorbed between the two.", "The transition across r²SCAN+rVV10's least direct gap, at the zone-boundary point k = (1, 0, 0), is weak: its Kane energy 2|p|²/m is 0.02 eV, as a mean over polarisations. The first transition at that point whose mean Kane energy is 1 eV or more lies 1.72 eV higher.", "Some polarisation reaches 1 per μm at 3.16 eV, and at 3.40 eV all of them do, a spread of 0.23 eV. The first polarisation lies along b and the last at 20° from c, 90° apart.", "Up to 10 eV, the mean ε₂, smoothed, has peaks of 7.4 at 5.1 eV and 7.3 at 6.7 eV.", "The mean index rises by 0.1045 from 656 to 486 nm, for an Abbe number of 13.6, which doesn't count, since with phonons the crystal would absorb some of that light across its indirect gap.", "Sunlight (AM1.5G) offers 8.5 mA/cm² above the band gap of 2.33 eV, of which a film 500 nm thick on a mirror, with no reflection at its front, absorbs 1.0 by direct transitions. With only the radiative loss of a perfect absorber with that gap, a film's efficiency would be 1.9%. With so indirect a gap a real film also absorbs with a phonon's help, as silicon does, and could be far more efficient."]}, "run_times": {"this_property": ["HSE06 single point with band energies (15 atoms, 30 k-points, bands at 3 k-points): 38 s on 16 vCPUs (AMD EPYC).", "r²SCAN+rVV10 single point with independent-particle optics, 2 runs (15 atoms, 48 k-points): 46 s (1 k-point for the optics, 27 empty bands) and 10 min (70 empty bands) on 4 vCPUs (AMD EPYC).", "Together these used 54 vCPU-minutes."]}}